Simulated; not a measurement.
{"formula": "VTeSe4", "space_group": "P-1", "property": "altermagnetism and spin splitting", "method": {"name": "r²SCAN+rVV10", "program": "dft", "known_error": "Its classing of a given order agreed with a second analysis for all 137 antiferromagnets in our tests, so it is as sure as the calculated order and structure."}, "notes": ["These values belong to the calculated collinear order, which may well not be the real one, and another order would have others.", "The values leave out spin–orbit coupling.", "The remaining notes are on the crystal's structure and ground state.", "Without a U, r²SCAN+rVV10 can turn an insulating sulfide or selenide with moments into a metal, as r²SCAN did GaV₄S₈ in our tests, though most such metals had no gap in HSE06 either.", "r²SCAN+rVV10 can give a metal moments that are too large, or that the real one lacks, and can choose the wrong order."], "values": {"is_altermagnet": false, "largest_spin_moment_within_a_sphere_μB": 0.91}, "structure": {"cell": {"a": 6.423, "b": 6.941, "c": 7.3, "alpha": 100.9, "beta": 103.66, "gamma": 102.07}, "sites": [["V", "2i", 0.2741, 0.5038, 0.4982], ["Te", "2i", 0.198, 0.9537, 0.0549], ["Se", "2i", 0.032, 0.3871, 0.7249], ["Se", "2i", 0.0946, 0.7892, 0.6069], ["Se", "2i", 0.3965, 0.393, 0.1987], ["Se", "2i", 0.4658, 0.2463, 0.6059]], "relaxed_in": "r²SCAN+rVV10", "starting_structure": "a calculated one from the Alexandria database"}, "ground_state": {"method": "r²SCAN+rVV10", "program": "dft", "energy_above_hull_meV_per_atom": 79, "magnetic_order": "antiferromagnetic"}, "notes_on_the_results": {"notes": ["In the calculated order, spins are parallel out to 6.42 Å, and opposed in all of the V–V pairs at 6.89 Å and in all at 6.94 Å. The real crystal's pattern can be another.", "It isn't an altermagnet, since a translation takes one spin's atoms to the other's, which makes the two spins' bands the same at every k-point. None of the orders that were searched is one."]}}